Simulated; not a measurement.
{"formula": "Ag6PbCl8", "space_group": "R-3", "property": "relaxed structure and formation energy", "method": {"name": "r²SCAN", "program": "dft", "known_error": "On oxides and halides in our tests, it missed measured formation enthalpies by 0.07 eV per atom and volumes by 1% on average. Its competing phases and elements may have used any of our builds. Put on one zero, their energies agreed within 0.13 meV per atom in nine of ten, but about one magnetic run in fifty ended in another state."}, "notes": ["The values with spin–orbit coupling rest on a further run, with no atom moved. All the others leave it out. In our tests on four compounds of Pb, formation energies lay 0.12 eV per atom below measured enthalpies on average without the coupling, and 0.03 below with it.", "The hull is built from a list of measured and predicted phases of these elements, in the same method. Most of those were relaxed by a learned potential and then loosely by DFT, which in a few left the potential's cell as it was.", "In our tests the cohesive energies of 22 transition metals missed by 0.4 eV per atom on average, and a compound carries its elements' errors in proportion.", "Without spin–orbit coupling, which lowers free atoms of Tl, Pb, Bi and Po, the cohesive energy is too high.", "A label such as Cl1 counts that element's sites, in the structure's order.", "The formation energy is relative to fcc Ag, fcc Pb and Cl₂ molecules.", "Our list of phases has no other structure of this formula, so none was compared.", "r²SCAN puts Cu's and Ag's filled d levels too high, so such a compound's gap is typically 1 to 2 eV too narrow, and can close."], "values": {"formation_energy_eV_per_atom": -0.762, "energy_above_hull_meV_per_atom": 31, "cohesive_energy_eV_per_atom": 2.79, "band_gap_eV": 2.47, "gap_is_direct": false, "least_direct_gap_eV": 2.51, "density_g_per_cm3": 5.25, "volume_Å3_per_atom": 23.99, "magnetic_order": "none", "formation_energy_with_spin_orbit_eV_per_atom": -0.738, "band_gap_with_spin_orbit_eV": 2.41, "least_direct_gap_with_spin_orbit_eV": 2.41, "dimensions_of_bonding": 3, "is_polar": false, "nearest_neighbours_Å": {"Ag–Cl": 2.55, "Pb–Cl": 3.05}, "neighbours": {"Ag": "5 Cl (4 at 2.55 to 2.76 and 1 at 3.15 Å) and 1 Ag at 2.91 Å", "Pb": "8 Cl (6 at 3.05 and 2 at 3.16 Å) [PbCl₈ cube]", "Cl1": "3 Ag at 2.55 Å and 1 Pb at 3.16 Å", "Cl2": "4 Ag (3 at 2.61 to 2.76 and 1 at 3.15 Å) and 1 Pb at 3.05 Å"}, "lowest_mixture_of_other_formulas": [{"formula": "AgCl", "space_group": "Fm-3m", "share_of_atoms": 0.8, "formation_energy_eV_per_atom": -0.642, "structure_is_from": "the Materials Project"}, {"formula": "PbCl2", "space_group": "Pnma", "share_of_atoms": 0.2, "formation_energy_eV_per_atom": -1.399, "structure_is_from": "the Materials Project"}], "energy_above_that_mixture_meV_per_atom": 31}, "structure": {"cell": {"a": 10.928, "c": 10.437}, "sites": [["Ag", "18f", 0.0153, 0.237, 0.346], ["Pb", "3a", 0, 0, 0], ["Cl", "6c", 0, 0, 0.3026], ["Cl", "18f", 0.044, 0.5892, 0.7736]], "relaxed_in": "r²SCAN", "before_relaxation": {"source": "a calculated one from the Alexandria database", "space_group": "R-3", "cell": {"a": 10.814, "c": 11.072}, "sites": [["Ag", "18f", 0.0128, 0.2357, 0.3589], ["Pb", "3a", 0, 0, 0], ["Cl", "6c", 0, 0, 0.3005], ["Cl", "18f", 0.0467, 0.599, 0.7731]]}}, "notes_on_the_results": {"notes": ["DFT reaches this structure both by itself and after a learned potential has taken the relaxation's first steps. No distortion of lower symmetry was looked for, except any that an order of spins or orbitals brings, so the crystal may be unstable against one.", "Through its 5 Cl, Ag shares edges with 3 Ag and 2 Pb, and corners with 8 Ag (Ag–Cl–Ag 99 to 156°) and 1 Pb. Through its 8 Cl, Pb shares edges with 12 Ag, and corners with 6 Ag.", "No moments survive from a start with parallel spins.", "The band gap is indirect, from a point near k = (0.4, 0, 0.4) to Γ. The least direct gap lies at Γ. Here k is in the reciprocal axes of the conventional cell."]}, "run_times": {"relaxation_and_ground_state": ["The learned potential PET-MAD, first guess at the structure, which DFT may not use (15 atoms): 17 s on 4 vCPUs (AMD EPYC).", "r²SCAN single point, 3 runs (15 atoms): from 12 s (3×3×3 k-mesh) to 21 s (54 k-points, spin-polarised) on 4 vCPUs (Intel Xeon), summing to 50 s.", "r²SCAN relaxation, 2 runs (15 atoms): 7 s (54 k-points, 6 steps) and 13 s (5×5×5 k-mesh, 2 steps) on 16 vCPUs.", "r²SCAN relaxation (15 atoms, 3×3×3 k-mesh, 6 steps): 24 s on 4 vCPUs (Intel Xeon).", "r²SCAN single point with band energies (15 atoms, 54 k-points, bands at 33 k-points): 9 s on 16 vCPUs (Intel Xeon).", "r²SCAN single point with band energies (15 atoms, 54 k-points, bands at 11 k-points): 14 s on 4 vCPUs (Intel Xeon).", "r²SCAN+SOC single point with band energies (15 atoms, 3×3×3 k-mesh, bands at 11 k-points): 15 s on 16 vCPUs (Intel Xeon).", "Together these used 19 vCPU-minutes."]}}